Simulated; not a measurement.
{"formula": "ZrOS", "space_group": "P2_13", "property": "core-level binding energy in X-ray photoemission", "of": {"line": "S 2p3/2"}, "method": {"name": "HSE06 without the valence electrons' spin–orbit coupling, with a core electron taken out of one atom in a supercell of 48 atoms, and the valence electrons relaxed (ΔSCF)", "program": "dft", "known_error": "In our tests without moments, this calculation in HSE06 missed 25 measured lines of B to Ti by 0.45 eV on average, mostly on the low side."}, "notes": ["The hole leaves the supercell charged. The DFT code adds 0.33 eV for its periodic images, with the electrons' permittivity of 7.0 that it gives in r²SCAN.", "Counted from the valence band's top, an energy tells as much of that top as of the atom's charge, and a spectrum that is counted from the Fermi level would lie higher.", "The energies are the calculation's own, with no measured line to set their scale. In the supercell, the DFT code's search for a lower state of the electrons was off. Satellites, vibrations and surfaces are left out.", "The remaining notes are on the crystal's structure and ground state.", "The gap in r²SCAN is typically 20 to 30% too narrow, by our tests."], "structure": {"cell": {"a": 5.723}, "sites": [["Zr", "4a", 0.3212, 0.3212, 0.3212], ["O", "4a", 0.905, 0.905, 0.905], ["S", "4a", 0.5821, 0.5821, 0.5821]], "relaxed_in": "r²SCAN", "starting_structure": "a measured one from the Crystallography Open Database"}, "values": {"binding_energy_from_the_valence_band_top_eV": 159.36, "counted_from": "the valence band's top"}, "ground_state": {"method": "r²SCAN", "program": "dft", "energy_above_hull_meV_per_atom": 0, "magnetic_order": "none"}, "notes_on_the_results": {"notes": ["The same calculation in plain r²SCAN gives 161.75 eV. Part of that difference is the core's own, and alike in all of the element's crystals.", "The remaining notes are on the crystal's structure and ground state.", "An estimate puts this formula's other structure higher. It rests on a stored DFT result in the DFT code's r²SCAN+rVV10, shifted by a fit to the scale of the DFT code's r²SCAN. Only the shift depends on a structure that a learned potential relaxed."]}, "run_times": {"this_property": ["HSE06 single point (12 atoms, 32 k-points): 11 s on 16 vCPUs (AMD EPYC).", "r²SCAN DFPT permittivity and Born charges with their ground state (12 atoms, 5×5×5 k-mesh, 6×6×6 k-mesh for the field's response in a reduced basis): 94 s on 16 vCPUs (AMD EPYC).", "pydefect, image-charge correction: 2 s on 4 vCPUs (AMD EPYC).", "HSE06 ΔSCF core-level binding energy from a ground state and a spin-polarised core-hole run (48 atoms, 2×2×2 k-mesh): 5.9 min on 16 vCPUs (AMD EPYC).", "r²SCAN single point (12 atoms, 32 k-points): 5 s on 4 vCPUs (Intel Xeon).", "r²SCAN ΔSCF core-level binding energy from a ground state and a spin-polarised core-hole run (48 atoms, 2×2×2 k-mesh): 15 s on 16 vCPUs (AMD EPYC).", "Together these used 2.1 vCPU-hours."]}}